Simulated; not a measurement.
{"formula": "Ni3PtSi4", "space_group": "P2_1/m", "property": "orbital make-up of the electronic states", "method": {"name": "r²SCAN, with Löwdin's projections of the states", "program": "our DFT code", "known_error": "In our tests on 61 crystals, our DFT code and VASP agreed within 0.05 eV on a centre and 1 point on a share nine times in ten, but another choice of orbitals often changes a share by 10 to 60% of itself, and typically moves a centre by 0.1 eV, or by 0.3 for an early metal's d and 0.7 for a metal's p."}, "notes": ["Our DFT code projects the states on free atoms' orbitals, made orthogonal by Löwdin's method, and our own script averages over energy, so counts and shares are approximate.", "A shell's centre is the mean energy of the middle 80% of its filled states, over all its element's atoms, and its marks are the means around their 10% and 90% points. Its count includes its share of the bonds, so a formally empty shell has one too.", "Energies are from the Fermi level, and states are counted down to −12 eV, or −17 for Si 3p. A shell may have gaps between its marks, so its centre is a mean and needn't be a level. Weight in a distant band can pull a mark far out, and the centre too.", "Densities of states are of both spins, and are converged to about 5%, except beside narrow peaks and in dips. Those at the Fermi level are averaged over about 0.1 eV, so beside a steep edge they take in its tail.", "The rest of the states lies in shells that aren't named, such as most elements' outer s, or in no orbital, as between the atoms. Most metals' empty p shells aren't projected on, so their neighbours' counts and shares take in part of that weight.", "These states are calculated without spin–orbit coupling, which would split Pt 5d."], "structure": {"cell": {"a": 5.217, "b": 3.423, "c": 11.401, "beta": 90.28}, "sites": [["Ni", "2e", 0.0028, 0.25, 0.3506], ["Ni", "2e", 0.5063, 0.25, 0.9011], ["Ni", "2e", 0.5065, 0.25, 0.4096], ["Pt", "2e", 0.0048, 0.25, 0.8423], ["Si", "2e", 0.1781, 0.25, 0.5401], ["Si", "2e", 0.2009, 0.25, 0.0415], ["Si", "2e", 0.6632, 0.25, 0.219], ["Si", "2e", 0.676, 0.25, 0.6957]], "relaxed_in": "r²SCAN", "starting_structure": "an ordered model of a disordered alloy, made by putting other elements into a structure from the Materials Project or the Crystallography Open Database and relaxing it with the learned potential PET-OMat"}, "values": {"filled_shells": {"Ni 3d": {"electrons_per_atom": 8.9, "centre_eV": -3.03, "lower_mark_eV": -4.9, "upper_mark_eV": -1.7}, "Pt 5d": {"electrons_per_atom": 8.9, "centre_eV": -5.19, "lower_mark_eV": -7.7, "upper_mark_eV": -2.5}, "Si 3p": {"electrons_per_atom": 2.9, "centre_eV": -4.86, "lower_mark_eV": -9.3, "upper_mark_eV": -1.5}}, "states_at_the_fermi_level_per_eV_per_atom": 0.27, "mean_states_per_eV_per_atom_in_ranges_from_the_fermi_level": {"−1.5 to 0 eV": 0.29, "−0.3 to 0 eV": 0.25, "0 to 0.3 eV": 0.32, "0 to 1.5 eV": 0.32}, "shares_at_the_fermi_level_percent": {"Ni 3d": 42, "Si 3p": 35, "Pt 5d": 7, "the rest": 16}, "states_at_the_fermi_level_per_eV_per_atom_of_its_element": {"Ni 3d": 0.3, "Pt 5d": 0.16, "Si 3p": 0.19}}, "ground_state": {"method": "r²SCAN", "program": "our DFT code", "energy_above_hull_meV_per_atom": 6, "magnetic_order": "none"}, "notes_on_the_results": {"notes": ["Within 1.5 eV of the Fermi level the density of states, per eV and atom and averaged over about 0.1 eV, is highest (0.61) at the lower end of that range. Within 1.5 eV of the Fermi level it is lowest (0.23) at −0.85 eV."]}, "run_times": {"this_property": ["Our DFT code, r²SCAN single point with density of states (16 atoms, 210 k-points, 1,482-point k-mesh for the density of states): 52 s on 16 vCPUs (Intel Xeon)."]}}